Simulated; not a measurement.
{"formula": "Sc4TiAl", "space_group": "Cmmm", "property": "a calculation that gave no result", "of": {"calculation": "magnetocrystalline anisotropy", "settings": {"functional": "r2SCAN", "self-consistent": false}}, "method": {"name": "magnetocrystalline anisotropy, for the crystal as relaxed in r²SCAN", "program": "dft"}, "notes": ["The remaining notes are on the crystal's structure and ground state.", "r²SCAN can give a metal moments that are too large, or that the real one lacks, and can choose the wrong order."], "structure": {"cell": {"a": 4.412, "b": 13.52, "c": 4.389}, "sites": [["Sc", "4i", 0, 0.3427, 0], ["Sc", "4j", 0, 0.1529, 0.5], ["Ti", "2a", 0, 0, 0], ["Al", "2c", 0.5, 0, 0.5]], "relaxed_in": "r²SCAN", "starting_structure": "a calculated one from the Alexandria database"}, "ground_state": {"method": "r²SCAN", "program": "dft", "energy_above_hull_meV_per_atom": 73, "magnetic_order": "antiferromagnetic"}, "notes_on_the_results": {"notes": ["The anisotropy is not settled, since the spins' response to spin–orbit coupling could not be solved."]}, "run_times": {"this_calculation": ["r²SCAN single point with force-theorem magnetic anisotropy, stopped by an error (12 atoms, 144 k-points, spin-polarised): 46 s on 16 vCPUs (Intel Xeon)."]}}